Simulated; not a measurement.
{"formula": "Cu3Co(PO4)4", "space_group": "Pm", "property": "orbital make-up of the electronic states", "method": {"name": "r²SCAN+U (U = 2.3 eV on Co), with Löwdin's projections of the states", "program": "our DFT code", "known_error": "In our tests on eleven compounds of Cr to Ni, VASP's U, which acts on other orbitals than our DFT code's, gave the d states 1 to 9 points more of the valence edge, in one made the lowest empty state another band's, and moved the d states' centre up by up to 0.4 eV and the anion's p down by up to 0.6 in the five where those were compared, while another choice of orbitals often changes a share by 10 to 60% of itself."}, "notes": ["Our DFT code projects the states on free atoms' orbitals, made orthogonal by Löwdin's method, and our own script averages over energy, so counts and shares are approximate.", "A shell's centre is the mean energy of the middle 80% of its filled states, over all its element's atoms, and its marks are the means around their 10% and 90% points. Its count includes its share of the bonds, so a formally empty shell has one too.", "What a shell has below the lowest energy that is counted, as in the 2s bands of N, O and F, is left out, so its count can be short.", "Energies are from the valence-band top, and states are counted down to −12 eV. A shell may have gaps between its marks, so its centre is a mean and needn't be a level. Weight in a distant band can pull a mark far out, and the centre too.", "The U lowers the filled states of the shell that it acts on and raises the empty ones, so these figures depend on its size.", "The shares of the highest filled and the lowest empty state are means over any states that are degenerate with them. Those within 0.3 eV can differ, since a flatter band nearby can outweigh that state.", "The rest of the states lies in shells that aren't named, such as most elements' outer s, or in no orbital, as between the atoms. Most metals' empty p shells aren't projected on, so their neighbours' counts and shares take in part of that weight.", "The remaining notes are on the crystal's structure and ground state.", "r²SCAN binds monovalent Cu in oxides too weakly against divalent Cu and the metal, by about 0.1 eV for each Cu atom in our test against measurement. So it makes Cu₂O unstable against CuO and Cu, though the real one is stable.", "In our tests on oxides, the gap in r²SCAN with a U missed measured ones by 0.5 eV on average, and was about as often too wide as too narrow.", "r²SCAN+U can choose the wrong magnetic order, or give one to a crystal that really has none."], "caution": "The crystal's structure or ground state is in some doubt; see the notes after the results.", "structure": {"cell": {"a": 5.023, "b": 5.906, "c": 9.932, "beta": 93.37}, "sites": [["Cu", "1a", 0, 0, 0], ["Cu", "1a", 0.2311, 0, 0.5], ["Cu", "1b", 0.5038, 0.5, 0.8791], ["Co", "1b", 0.8253, 0.5, 0.3939], ["P", "1a", 0.42, 0, 0.8046], ["P", "1a", 0.805, 0, 0.2919], ["P", "1b", 0.327, 0.5, 0.5799], ["P", "1b", 0.9561, 0.5, 0.0812], ["O", "1a", 0.1094, 0, 0.326], ["O", "1a", 0.1221, 0, 0.8288], ["O", "1a", 0.4481, 0, 0.6509], ["O", "1a", 0.7739, 0, 0.1375], ["O", "1b", 0.0188, 0.5, 0.2328], ["O", "1b", 0.2736, 0.5, 0.7303], ["O", "1b", 0.62, 0.5, 0.5586], ["O", "1b", 0.6516, 0.5, 0.0527], ["O", "2c", 0.0922, 0.2992, 0.0132], ["O", "2c", 0.1585, 0.3066, 0.5067], ["O", "2c", 0.5775, 0.1986, 0.87], ["O", "2c", 0.6733, 0.2095, 0.3523]], "relaxed_in": "r²SCAN+U (U = 2.3 eV on Co)", "starting_structure": "a calculated one from the Materials Project"}, "values": {"filled_shells": {"Cu 3d": {"electrons_per_atom": 9.0, "centre_eV": -2.79, "lower_mark_eV": -5.7, "upper_mark_eV": -1.0}, "Co 3d": {"electrons_per_atom": 6.8, "centre_eV": -5.06, "lower_mark_eV": -7.5, "upper_mark_eV": -1.6}, "P 3p": {"electrons_per_atom": 1.0, "centre_eV": -5.4, "lower_mark_eV": -7.0, "upper_mark_eV": -2.4}, "O 2p": {"electrons_per_atom": 5.0, "centre_eV": -3.31, "lower_mark_eV": -7.1, "upper_mark_eV": -0.8}}, "shares_within_0.3_eV_of_the_valence_band_top_percent": {"O 2p": 82, "Cu 3d": 16, "Co 3d": 1, "the rest": 1}, "shares_within_0.3_eV_of_the_conduction_band_bottom_percent": {"O 2p": 46, "Cu 3d": 43, "Co 3d": 2, "P 3p": 2, "the rest": 8}, "shares_of_the_highest_filled_state_percent": {"O 2p": 82, "Cu 3d": 16, "Co 3d": 1, "the rest": 1}, "shares_of_the_lowest_empty_state_percent": {"Cu 3d": 49, "O 2p": 39, "P 3p": 2, "Co 3d": 1, "the rest": 10}}, "ground_state": {"method": "r²SCAN+U", "program": "our DFT code", "energy_above_hull_meV_per_atom": 87, "magnetic_order": "antiferromagnetic", "kind_of_order_is_decided_in_this_method": false}, "notes_on_the_results": {"notes": ["The remaining notes are on the crystal's structure and ground state.", "The electrons with a U may settle in several states, and this is the lowest that a search found in this cell."]}, "run_times": {"this_property": ["Our DFT code, r²SCAN+U single point with density of states (48 atoms, 100 k-points, 384-point k-mesh for the density of states, spin-polarised): 8.6 min on 16 vCPUs (AMD EPYC)."]}}